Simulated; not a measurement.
{"formula": "RbAg2BiBr6", "space_group": "R3", "property": "refractive index and optical absorption", "method": {"name": "r²SCAN with spin–orbit coupling, by independent particles, with the shift that would give HSE06's gap without the coupling, and without excitons, local fields or phonons", "program": "dft", "known_error": "In our tests it missed 15 measured gaps of compounds of Tl, Pb or Bi by 0.4 eV on average, mostly too low, and eight refractive indices were 4% too high."}, "notes": ["Each transition is smeared by 0.1 eV, which limits how well an onset is placed.", "The remaining notes are on the crystal's structure and ground state.", "r²SCAN+rVV10 puts Cu's and Ag's filled d levels too high, so such a compound's gap is typically 1 to 2 eV too narrow, and can close.", "With spin–orbit coupling a gap in r²SCAN+rVV10 is usually too narrow, so it needn't be nearer the real one than the gap without."], "structure": {"cell": {"a": 7.425, "c": 20.031}, "sites": [["Rb", "3a", 0, 0, 0], ["Ag", "3a", 0, 0, 0.1981], ["Ag", "3a", 0, 0, 0.7232], ["Bi", "3a", 0, 0, 0.5318], ["Br", "9b", 0.0034, 0.3466, 0.4597], ["Br", "9b", 0.0991, 0.7606, 0.2889]], "relaxed_in": "r²SCAN+rVV10", "starting_structure": "a calculated one from the Alexandria database"}, "values": {"refractive_index_at_long_wavelengths": 2.13, "electronic_permittivity": 4.52, "refractive_index_at_589_nm": 2.29, "refractive_index_at_589_nm_by_polarisation": {"across c": 2.3, "along c": 2.27}, "birefringence_at_long_wavelengths": 0.017, "birefringence_at_589_nm": 0.029, "abbe_number": null, "onset_of_direct_absorption_at_1_per_μm_eV": 2.5, "onset_above_band_gap_eV": 0.04, "onset_of_direct_absorption_at_10_per_μm_eV": 3.17, "direct_absorption_at_589_nm_per_μm": 0, "efficiency_of_an_ideal_solar_cell_0.5_μm_thick_by_direct_absorption_percent": 12.3}, "ground_state": {"method": "r²SCAN+rVV10", "program": "dft", "energy_above_hull_meV_per_atom": 35, "magnetic_order": "none"}, "notes_on_the_results": {"notes": ["Every transition is moved up by 0.77 eV, which without the coupling would make the least direct gap 3.18 eV, as in HSE06. The coupling narrows r²SCAN's least direct gap by 0.71 eV, to 1.70 eV, which the shift makes 2.47 eV. It narrows r²SCAN's band gap by 0.69 eV, and the same change turns the 3.15 eV in HSE06 into 2.46 eV.", "The polarisations' onsets lie close together: their spread, from where one reaches 1 per μm to where all do, is 0.02 eV.", "Up to 9 eV, the mean ε₂, smoothed by 0.1 eV, has peaks of 3.0 at 3.5 eV, 4.2 at 5.0 eV and 4.6 at 5.9 eV.", "The mean index rises by 0.2464 from 656 to 486 nm, for an Abbe number of 5.2, which doesn't count, since the crystal absorbs at or near those wavelengths.", "Sunlight (AM1.5G) offers 6.7 mA/cm² above the band gap of 2.46 eV, of which a film 500 nm thick on a mirror, with no reflection at its front, absorbs 6.2. With only the radiative loss of a perfect absorber with that gap, a film's efficiency would be 12.3%.", "Without the coupling, by the same functional and shift, absorption would reach 1 per μm at 3.47 eV, which is 0.32 eV above its band gap of 3.15 eV; the spread between polarisations would be 0.17 eV; the index at 589 nm would be 2.17; the Abbe number would be 14.6; a film's efficiency would be 1.7%."]}, "run_times": {"this_property": ["r²SCAN single point, 2 runs (10 atoms): 7 s (3×3×3 k-mesh) and 21 s (5×5×5 k-mesh) on 4 vCPUs (Intel Xeon).", "r²SCAN single point with band energies, 3 runs (10 atoms, 3×3×3 k-mesh): from 8 s (bands at 7 k-points) to 23 s (bands at 51 k-points) on 4 vCPUs (Intel Xeon), summing to 52 s.", "HSE06 single point with band energies (10 atoms, 3×3×3 k-mesh, bands at 5 k-points): 15 s on 16 vCPUs (AMD EPYC).", "r²SCAN+SOC single point with band energies (10 atoms, 3×3×3 k-mesh, with a search for the band edges over many further k-points): 9 s on 16 vCPUs (AMD EPYC).", "r²SCAN+SOC single point with independent-particle optics (10 atoms, 4×4×4 k-mesh, 12×12×12 k-mesh for the optics, 216 bands): 9.2 min on 16 vCPUs (Intel Xeon).", "r²SCAN single point with independent-particle optics (10 atoms, 4×4×4 k-mesh, 12×12×12 k-mesh for the optics, 108 bands): 80 s on 16 vCPUs (Intel Xeon).", "r²SCAN single point with independent-particle optics (10 atoms, 4×4×4 k-mesh, 108 bands, k·p interpolation between the k-points): 51 s on 4 vCPUs (Intel Xeon).", "Together these used 3.1 vCPU-hours."]}}